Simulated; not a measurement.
{"material": "A free film of monoclinic (P2₁/c) ZrO2 with (-111) faces, 5 layers of cations thick, at its crystal's own lattice, with 2 × (O replaced by NH) on each face of the cell", "series": ["A free film of monoclinic (P2₁/c) ZrO2 with (-111) faces, 5 layers of cations thick, at its crystal's own lattice, with both faces ended alike. What changes is the ending.", "A free film of a compound in the phase monoclinic (P2₁/c) with (-111) faces, 5 layers of cations thick, at its crystal's own lattice, with 2 × (O replaced by NH) on each face of the cell. What changes is the compound.", "A free film of monoclinic (P2₁/c) ZrO2 with (-111) faces, 5 layers of cations thick, at its crystal's own lattice, with n × (O replaced by NH) on each face of the cell. What changes is the number n.", "A free film of ZrO2 with faces that come from the fluorite cube's {111}, 5 layers of cations thick, at its crystal's own lattice, with 2 × (O replaced by NH) on each face of the cell. What changes is the phase and its face."], "method": "Plane-wave PAW DFT in VASP 6.6.1, with static nuclei and a 600 eV cutoff, on a neutral periodic film of Zr20O36N4H4 with 14 Å of vacuum and a dipole correction. It was cut from the crystal's r²SCAN+rVV10 structure (indexed on a cell of 5.130, 5.234 and 5.291 Å at 90.0°, 99.1° and 90.0°), with a face of 6.760 × 7.328 Å at 63.6°. Energies are on a 1×2 k-mesh that is shifted off Γ. Levels are on a 2×2 one with Γ, which can miss a band's edge, and so are HSE06's energies, as differences from r²SCAN+rVV10's. One-shot HSE06 is HSE06's energy and levels on r²SCAN+rVV10's orbitals, without self-consistency. There is no vibrational energy, substrate or electrode. The learned potential PET-MAD, with an electrostatic term of ours, relaxed 633 arrangements of a face on 1 cut of the crystal, with the inside held, and then 48 whole films. It also relaxed 3 starts made from the forms that like films take at another thickness or strain, in a smaller cell or in a like compound. With steps from PET-MAD, r²SCAN+rVV10 relaxed 3 structures, and this is the lowest that keeps the phase. The others ended +0.18 and +0.20 eV from it. No larger cell was searched, and no other phase unless this film or a like one fell into it. Every atom was free, with no symmetry. The other functionals' values are single points on that structure and on its crystal's. By our own marks, a film keeps its phase if at most a twentieth of its middle layers' bonds break, as few are new, and as vectors they lie within 0.42 Å of the crystal's on average. A bond that moves by over 1.2 Å counts as broken.", "known_errors": ["We have no measured energy for this sort of ending.", "The crystals' ionisation energies in HSE06, one-shot or self-consistent, against 9 from photoemission on oxides and GaN: 7% off on average (our mark is 10%), and 3 are too large in size; the changes between them are 71% off (mark 50%), and 24 of 27 go the right way. This missed our marks.", "A search with twice the effort, from another seed, found a lower form, by over 0.02 J/m², in 3 of 34 films with an ending or moved ions that keep their phase. The largest gain was 0.09 J/m², or 8% of their mean surface energy.", "The records give the forms so found, but a film with no such start may have missed as much.", "With hydrogen on the faces, the levels depend on which of several nearly tied arrangements is lowest. In 33 of our first 94 watered films with several forms, those within 0.1 eV of each other differed by over 0.5 eV in the vacuum's step, and by up to 1.9 eV, or 30% of an ionisation energy.", "In PBEsol, Quantum ESPRESSO's energies for each area differ from VASP's by 1.1% on average, in 82 of our bare films.", "On average over the 319 of our bare ZrO2 films that had both, one-shot HSE06 differs from self-consistent HSE06 by 0.2% in the energy for each area, +0.05 eV (+0.6%) in the ionisation energy and +0.12 eV (+2.4%) in the gap."], "thickness_at_the_crystal's_density_nm": 1.58, "r²SCAN+rVV10_phase": "Of the 50 bonds that its middle has as cut, it has broken 0, and it has made 0 new. As vectors they lie 0.06 Å from the crystal's. The coordination there is 6.7. So it keeps its phase.", "energies": {"about": "The film's energy over that of its crystal and the gases, for the area of its two faces, so it's their mean. The cell takes up 4 NH3 and gives off 4 H2O, as free molecules at 0 K.", "surface_energy_J_per_m2": {"r²SCAN+rVV10": 2.083, "r²SCAN": 1.883, "PBEsol": 1.734, "LDA": 1.952, "one-shot HSE06": 1.727, "spread_as_percent_of_the_main_value": 17}, "the_compound's_usual_phase": "monoclinic (P2₁/c)", "the_film's_energy_over_that_phase's_crystal_and_the_gases_meV_per_cation": {"r²SCAN+rVV10": 577.1, "r²SCAN": 521.7, "PBEsol": 480.3, "LDA": 540.6, "one-shot HSE06": 478.4}, "coverage": "4.51 × (O replaced by NH) per nm²", "energy_of_the_change_from_the_bare_film_eV": {"for": "each (O replaced by NH)", "r²SCAN+rVV10": 0.998, "r²SCAN": 1.03, "PBEsol": 0.903, "LDA": 0.911, "one-shot HSE06": 0.947, "methods_agree_on_the_sign": "yes"}}, "r²SCAN+rVV10_stress": {"about": "The film's stress beyond its crystal's, as the mean of its two faces. It's positive where a face would shrink, and x is along the cell's first axis.", "surface_stress_N_per_m": {"xx": 2.71, "yy": 2.64, "xy": -0.11}}, "levels_eV": {"the_top's_vacuum_over_the_bottom's": {"r²SCAN+rVV10": 0.0, "r²SCAN": 0.0, "PBEsol": 0.0, "LDA": 0.0}, "about_the_edges": "Against the vacuum beside each face. The film's own edges are its last filled and first empty levels, wherever in the film they lie. The crystal's edges are those of the bulk, placed by the mean potential at the middle layers' cations, so they leave out surface states and confinement.", "the_film's_own_edges": {"r²SCAN+rVV10": {"top": {"ionisation_energy": 5.59, "electron_affinity": 1.8}, "bottom": {"ionisation_energy": 5.6, "electron_affinity": 1.81}, "gap": 3.79}, "one-shot HSE06": {"top": {"ionisation_energy": 6.21, "electron_affinity": 1.37}, "bottom": {"ionisation_energy": 6.22, "electron_affinity": 1.37}, "gap": 4.85}}, "the_crystal's_edges": {"r²SCAN+rVV10": {"top": {"ionisation_energy": 6.05, "electron_affinity": 1.91}, "bottom": {"ionisation_energy": 6.06, "electron_affinity": 1.91}, "gap": 4.15}, "one-shot HSE06": {"top": {"ionisation_energy": 6.78, "electron_affinity": 1.47}, "bottom": {"ionisation_energy": 6.79, "electron_affinity": 1.48}, "gap": 5.31}}, "change_in_the_crystal's_ionisation_energy_from_the_bare_film_as_the_faces'_mean": {"r²SCAN+rVV10": -1.1, "one-shot HSE06": -1.1, "methods_agree_on_the_sign": "yes"}}, "r²SCAN+rVV10_structure": {"about": "Coordinations are Hoppe's effective ones, with their weighted bond lengths. An anion's charge is Bader's, with its hydrogens'. A face's anions are those down to 1.2 Å under its outer layer of cations.", "space_group_within_0.05_A": "P-1", "its_cut_leaves_two_like_faces": true, "the_crystal": {"coordination": 6.7, "bond_A": 2.143, "bader_charge_e": 2.68, "anions": ["4 O on 3 cations at 2.10 Å, -1.31 e", "4 O on 4 cations at 2.21 Å, -1.36 e"]}, "layers_of_cations_from_the_top": {"coordination": [6.0, 6.8, 6.7, 6.8, 6.0], "bond_A": [2.152, 2.145, 2.14, 2.145, 2.152], "bader_charge_e": [2.6, 2.66, 2.67, 2.66, 2.6]}, "spacings_between_them_A": [3.134, 3.176, 3.176, 3.134], "their_changes_from_the_crystal's_percent": [-0.8, 0.5, 0.5, -0.8], "each_face's_anions_and_any_foreign_ones_inside": {"top": ["1 N on 4 cations at 2.15 Å, -1.69 e", "1 NH2 on 2 cations at 2.29 Å, -0.62 e", "5 O on 3 cations at 2.16 Å, -1.34 e", "1 O on 4 cations at 2.19 Å, -1.37 e"], "bottom": ["1 N on 4 cations at 2.15 Å, -1.69 e", "1 NH2 on 2 cations at 2.29 Å, -0.62 e", "5 O on 3 cations at 2.16 Å, -1.34 e", "1 O on 4 cations at 2.19 Å, -1.37 e"]}, "cell_A": [[6.76, 0.0, 0.0], [3.255, 6.566, 0.0], [0.0, 0.0, 30.9]], "fractional_positions": {"H": "0.8727 0.1010 0.7729; 0.7314 0.3502 0.7723; 0.9828 0.5469 0.2277; 0.8413 0.7960 0.2271", "N": "0.7768 0.2220 0.7542; 0.8000 0.5389 0.6837; 0.9141 0.3580 0.3163; 0.9373 0.6750 0.2458", "O": "0.1615 0.3455 0.7321; 0.6755 0.8791 0.7303; 0.3948 0.5258 0.7176; 0.1121 0.8998 0.7101; 0.3490 0.0649 0.6752; 0.7114 0.1827 0.6662; 0.0969 0.6128 0.6443; 0.4478 0.7226 0.6311; 0.0093 0.2361 0.6241; 0.6932 0.8880 0.6079; 0.4163 0.2666 0.5978; 0.0982 0.9119 0.5802; 0.6559 0.4372 0.5752; 0.0262 0.5466 0.5632; 0.3920 0.9737 0.5398; 0.7528 0.0914 0.5281; 0.3146 0.6127 0.5215; 0.9943 0.2596 0.5049; 0.7199 0.6372 0.4951; 0.3996 0.2840 0.4785; 0.9613 0.8054 0.4719; 0.3220 0.9232 0.4602; 0.6879 0.3502 0.4368; 0.0582 0.4596 0.4248; 0.6158 0.9850 0.4198; 0.2977 0.6303 0.4022; 0.0209 0.0089 0.3921; 0.7047 0.6608 0.3759; 0.2663 0.1743 0.3689; 0.6172 0.2841 0.3557; 0.0027 0.7142 0.3338; 0.3651 0.8321 0.3248; 0.6020 0.9971 0.2899; 0.3192 0.3711 0.2824; 0.0387 0.0178 0.2696; 0.5526 0.5514 0.2679", "Zr": "0.5081 0.2041 0.7151; 0.0291 0.6516 0.7078; 0.4801 0.7527 0.6990; 0.9980 0.2121 0.6949; 0.8139 0.5761 0.6156; 0.3358 0.0282 0.6046; 0.7710 0.1275 0.6000; 0.2983 0.5756 0.5908; 0.1143 0.9500 0.5110; 0.6405 0.3975 0.5021; 0.0739 0.4993 0.4979; 0.5996 0.9469 0.4890; 0.4158 0.3212 0.4091; 0.9430 0.7694 0.4000; 0.3781 0.8688 0.3954; 0.9002 0.3207 0.3844; 0.7162 0.6848 0.3051; 0.2341 0.1442 0.3010; 0.6850 0.2454 0.2922; 0.2060 0.6930 0.2849"}}, "run_times": ["a crystal's r²SCAN+rVV10 relaxation in VASP, with steps from PET-MAD (12 atoms): 274 s on 16 vCPUs (AMD EPYC).", "a search of the faces with the learned potential PET-MAD, 5 runs (60 to 64 atoms): 151 to 371 s each on 16 vCPUs (AMD EPYC, Intel Xeon).", "a film's r²SCAN+rVV10 relaxation in VASP, with steps from PET-MAD, 4 runs (60 to 64 atoms): 548 to 683 s each on 16 vCPUs (AMD EPYC, Intel Xeon).", "relaxations with the learned potential PET-MAD, 3 runs (60 to 64 atoms): 31 to 57 s each on 8 vCPUs (AMD EPYC, Intel Xeon).", "a film's single points in VASP, in r²SCAN+rVV10, r²SCAN, PBEsol and the LDA, with Bader's charges by critic2, 2 runs (60 to 64 atoms): 1,135 to 1,476 s each on 16 vCPUs (AMD EPYC).", "a film's one-shot HSE06 single point in VASP, after one in r²SCAN+rVV10, 2 runs (60 to 64 atoms): 1,206 to 1,290 s each on 16 vCPUs (AMD EPYC).", "a crystal's single points in VASP, in r²SCAN+rVV10, r²SCAN, PBEsol and the LDA, with Bader's charges by critic2 (12 atoms): 253 s on 8 vCPUs (AMD EPYC).", "a crystal's one-shot HSE06 single point in VASP, after one in r²SCAN+rVV10, 2 runs (12 atoms): 197 to 276 s each on 8 vCPUs (AMD EPYC).", "a crystal's single points in VASP, in r²SCAN+rVV10, r²SCAN, PBEsol and the LDA, with Bader's charges by critic2 (12 atoms): 179 s on 16 vCPUs (AMD EPYC).", "a molecule's r²SCAN+rVV10 relaxation in VASP, and its single points in the other functionals, 2 runs (3 to 4 atoms): 344 to 457 s each on 16 vCPUs (AMD EPYC, Intel Xeon)."]}